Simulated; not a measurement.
{"formula": "Ni14PdPt", "space_group": "Amm2", "property": "Bader charges", "method": {"name": "r²SCAN, with Bader's analysis of the density", "program": "our DFT code", "known_error": "In our tests on over 100 crystals, our DFT code's and VASP's mean charges of an element differed by 0.01 e in the median, and by about 0.3 e at most, in perchlorates, where our DFT code's match a calculation with all the electrons."}, "notes": ["Sites are numbered by element in the order of the structure's list, and are given only where an element's atoms differ by 0.05 e or more.", "A Bader charge is not an oxidation state: in a salt it's usually smaller, and in an alloy it also counts how the atoms share the space.", "Our own script averages the atoms' charges, and gives any maximum of the density on a bond between two like atoms of a non-metal or metalloid to those atoms.", "Electrons between the atoms, as in an electride, count as an atom's unless the density has a maximum there.", "The values leave out spin–orbit coupling.", "The remaining notes are on the crystal's structure and ground state.", "r²SCAN can give a metal moments that are too large, or that the real one lacks, and can choose the wrong order."], "values": {"mean_charges_e": {"Ni": 0.07, "Pd": -0.29, "Pt": -0.63}, "charges_of_unlike_sites_e": {"Ni1": -0.03, "Ni2": -0.05, "Ni3": 0.08, "Ni4": 0.09, "Ni5": -0.02, "Ni6": 0.15, "Ni7": 0.1}, "mean_basin_volumes_Å3": {"Ni": 10.8, "Pd": 13.9, "Pt": 16.0}}, "structure": {"cell": {"a": 8.205, "b": 5.091, "c": 8.66}, "sites": [["Ni", "2a", 0, 0, -0.0002], ["Ni", "2a", 0, 0, 0.5], ["Ni", "4c", 0.243, 0, 0.1657], ["Ni", "4c", 0.2445, 0, 0.6656], ["Ni", "4d", 0, 0.2494, 0.7492], ["Ni", "4e", 0.5, 0.2499, 0.0863], ["Ni", "8f", 0.24, 0.2498, 0.9198], ["Pd", "2b", 0.5, 0, 0.3371], ["Pt", "2b", 0.5, 0, 0.8372]], "relaxed_in": "r²SCAN", "starting_structure": "a calculated one from the Alexandria database"}, "ground_state": {"method": "r²SCAN", "program": "our DFT code", "energy_above_hull_meV_per_atom": 46, "magnetic_order": "ferromagnetic"}, "run_times": {"this_property": ["Our DFT code, r²SCAN single point with Bader charges (16 atoms, 1,200 k-points, spin-polarised): 14 min on 16 vCPUs (Intel Xeon)."]}}